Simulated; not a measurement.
{"formula": "ErVO4", "space_group": "I4_1/amd", "property": "the elastic constants, and the bulk, shear and Young's moduli, in a hybrid", "method": {"name": "small strains in a hybrid, starting from the crystal as relaxed in r²SCANh", "program": "dft", "run_in": "r²SCANh", "as_run": ["The DFT code strained the relaxed crystal in r²SCANh. Its stresses are corrected for a coarse k-mesh by runs of r²SCAN."], "in_general": "The crystal is strained slightly along each independent direction, in the hybrid that relaxed it and its own magnetic order. Each cell's atoms are relaxed on a coarse k-mesh, and r²SCAN's change of stress on a fine one corrects for that, except in a magnetic or correlated insulator, or where a strain nearly closes r²SCAN's gap. The moduli are Hill's means at 0 K. The DFT code relaxes the crystal and each strained cell's atoms, and gives the stresses. Our own scripts combine them and fit the constants.", "caveats": ["Our PAW files hold the 4f electrons of Er in the core, as those of a trivalent ion, so its 4f moments and levels are left out unless a method treats that shell by name."]}, "notes": ["The DFT code strained the relaxed crystal in r²SCANh. Its stresses are corrected for a coarse k-mesh by runs of r²SCAN."], "caution": "Some of these results are doubtful; see the notes after them.", "structure": {"origin_choice": 2, "cell": {"a": 7.043, "c": 6.218}, "sites": [["Er", "4a", 0, 0.75, 0.125], ["V", "4b", 0, 0.25, 0.375], ["O", "16h", 0, 0.065, 0.2]], "relaxed_in": "r²SCANh", "starting_structure": "a measured one from the Crystallography Open Database"}, "values": {"bulk_modulus_in_GPa": 153, "shear_modulus_in_GPa": 59, "Young's_modulus_in_GPa": 157}, "notes_on_the_results": {"notes": ["Elastic constants in GPa (atoms relaxed under strains of about 1%, x along a and y in the plane of a and b): C₁₁ = 280, C₁₂ = 55.3, C₁₃ = 95.3, C₃₃ = 346, C₄₄ = 53.0, C₆₆ = 21.3.", "A polycrystal, by Hill's mean: bulk modulus 153 GPa, shear modulus 59.0 GPa, Young's modulus 157 GPa, Poisson's ratio 0.33. The crystal is so anisotropic that the mean is only a rough guide, since Reuss's and Voigt's bounds put the shear modulus between 48.5 and 69.5 GPa.", "Held at r²SCANh's lattice and not its own, and with its atoms relaxed, r²SCAN gives a bulk modulus of 156 GPa and a shear modulus of 57.9 GPa."]}, "run_times": {"this_calculation": ["r²SCAN relaxation in a fixed cell for the elastic constants, 3 runs (12 atoms, 5×5×5 k-mesh, 4 steps): 8 to 18 s each on 4 vCPUs, summing to 37 s.", "r²SCAN relaxation in a fixed cell for the elastic constants, 2 runs (12 atoms, 5×5×5 k-mesh, 5 steps): 21 to 29 s each on 16 vCPUs.", "r²SCANh relaxation in a fixed cell for the elastic constants, 4 runs (12 atoms, 3×3×3 k-mesh): from 30 s (2 steps) to 2.1 min (3 steps) on 16 vCPUs, summing to 5.7 min.", "r²SCAN single point for the elastic constants, 8 runs (12 atoms): from 3 s (3×3×3 k-mesh) to 8 s (5×5×5 k-mesh) on 4 vCPUs, summing to 40 s.", "Together these used 1.8 vCPU-hours."]}}